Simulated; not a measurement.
{"material": "amorphous La₀.₉Sc₀.₁O₁.₅ on Ga₂AsP", "family": "amorphous insulators on silicon, germanium and other cubic channels", "design": {"channel": "Ga2AsP", "host": "La", "guest": "Sc", "share": 0.1, "nitrogen": 0}, "what": "one cell of amorphous La₀.₉Sc₀.₁O₁.₅", "formula": "La34Sc4O57", "method": "Quenched from the melt with the learned potential PET-MAD, which also gave the vibrations, and relaxed with its cell in r²SCAN (our DFT code). The gap with vibrations is from one snapshot, so its difference from the gap at rest is noisy. A gap is at Γ. It passes over one filled level for every 20 anions, and up to as many empty ones that are spread over fewer than ten atoms. The optical permittivity is from r²SCAN in VASP.", "check_against_measurements": {"summary": "This method failed its check, against internal photoemission from one group on 12 channels and photoemission from seven groups on silicon. Between channels, a change in the insulator's conduction edge over the channel's valence edge was 0.68 eV off (root mean square), where 0.5 was allowed and predicting no change gives 0.70. A change of insulator was 0.69 eV off for electrons, against 0.64, and 0.87 for holes, against 0.92. Without silica, both were about twice as far off as predicting no change. Against internal photoemission, the conduction edges of insulators other than silica lay 0.5 eV too low on silicon, on average, and 0.5 eV too high on germanium. Barriers for holes were 0.7 eV too high on average, and Al₂O₃'s and HfO₂'s on silicon 0.9 to 2.3 eV too high. Nine of the alloy channels weren't compared, SiGe among them. The channel's gap, which the barrier for electrons subtracts, is unchecked, as are the density, the permittivity and the bonds.", "properties": {}}, "caveats": ["By our own rule, a cell is partly crystallised if its cations' strongest Bragg peak is over half a perfect crystal's. Glassy ones have 0.15 to 0.4 of it, and some lie between.", "The hybrid's gaps of these glasses can miss those of real films by about 2 eV either way. Silica's is 9.9 eV against a measured 8.9 (Afanas'ev and Stesmans, 2000)."], "quench_ps": 13.8, "partly_crystallised": false, "density_g_cm3": 5.941, "optical_permittivity_zz": 4.243, "gap_ev": {"r2scan": 3.51, "hse06": 4.499, "dielectric_dependent_pbe0": 5.119, "dielectric_dependent_pbe0_with_vibrations": 4.836}, "cations": {"La": {"anions_around": 6.353, "median_bond_angstrom": 2.449}, "Sc": {"anions_around": 5.5, "median_bond_angstrom": 2.08}}, "largest_force_left_ev_angstrom": 0.027, "structure_from_learned_potential": {"lattice_angstrom": [[11.693, 0.0, 0.0], [0.0, 11.693, 0.0], [0.0, 0.0, 11.693]], "sites_fractional": [["O", 0.9761, 0.1026, 0.1733], ["La", 0.9835, 0.6663, 0.9347], ["Sc", 0.9281, 0.7702, 0.5532], ["O", 0.8879, 0.1199, 0.419], ["La", 0.5648, 0.0455, 0.5727], ["La", 0.4031, 0.9028, 0.8106], ["O", 0.1821, 0.6493, 0.8481], ["O", 0.1982, 0.3213, 0.6929], ["O", 0.9833, 0.3988, 0.8471], ["O", 0.9771, 0.3631, 0.1603], ["La", 0.993, 0.2754, 0.6765], ["O", 0.3472, 0.5271, 0.6454], ["La", 0.8917, 0.5177, 0.495], ["O", 0.0578, 0.8521, 0.9813], ["La", 0.1035, 0.7156, 0.332], ["La", 0.6634, 0.714, 0.0237], ["La", 0.5487, 0.6156, 0.6015], ["O", 0.7762, 0.6829, 0.5954], ["La", 0.341, 0.1782, 0.338], ["O", 0.5843, 0.4205, 0.5941], ["La", 0.7254, 0.8073, 0.7438], ["La", 0.1746, 0.4598, 0.1661], ["O", 0.0325, 0.0835, 0.6468], ["O", 0.3044, 0.841, 0.2033], ["O", 0.8981, 0.8845, 0.6864], ["O", 0.0491, 0.6488, 0.5729], ["O", 0.0279, 0.3573, 0.5052], ["O", 0.8274, 0.7845, 0.9087], ["Sc", 0.6951, 0.2795, 0.6222], ["O", 0.3895, 0.3775, 0.8737], ["La", 0.2319, 0.7035, 0.6532], ["O", 0.8312, 0.5554, 0.9973], ["O", 0.5575, 0.773, 0.1974], ["O", 0.5877, 0.9577, 0.7513], ["O", 0.7968, 0.1467, 0.6717], ["O", 0.3122, 0.9656, 0.9772], ["O", 0.745, 0.5084, 0.3549], ["O", 0.5656, 0.2016, 0.7089], ["La", 0.485, 0.9609, 0.1033], ["La", 0.8779, 0.5406, 0.1974], ["La", 0.3094, 0.1889, 0.9603], ["La", 0.4411, 0.6011, 0.2104], ["O", 0.1989, 0.3217, 0.3153], ["O", 0.1736, 0.3342, 0.0078], ["O", 0.3812, 0.3227, 0.4707], ["La", 0.4064, 0.8503, 0.3736], ["O", 0.6328, 0.6193, 0.8078], ["La", 0.6836, 0.1043, 0.8743], ["La", 0.7173, 0.7735, 0.3413], ["O", 0.1195, 0.1134, 0.9487], ["O", 0.4604, 0.4027, 0.229], ["O", 0.5625, 0.5356, 0.0399], ["O", 0.9957, 0.9118, 0.4773], ["O", 0.2682, 0.5801, 0.3209], ["O", 0.879, 0.0659, 0.9266], ["La", 0.2402, 0.7588, 0.0278], ["La", 0.5675, 0.3295, 0.0691], ["O", 0.4295, 0.741, 0.7042], ["O", 0.808, 0.9425, 0.2679], ["O", 0.2362, 0.8072, 0.4712], ["La", 0.7711, 0.4593, 0.8417], ["O", 0.0331, 0.5179, 0.3351], ["O", 0.667, 0.9407, 0.0196], ["O", 0.73, 0.2965, 0.9382], ["Sc", 0.968, 0.987, 0.3248], ["La", 0.4091, 0.3296, 0.6691], ["La", 0.1852, 0.4432, 0.8462], ["O", 0.7994, 0.727, 0.1621], ["Sc", 0.8728, 0.0272, 0.5717], ["O", 0.2164, 0.8997, 0.7206], ["O", 0.823, 0.3934, 0.6506], ["O", 0.6714, 0.277, 0.227], ["La", 0.8674, 0.9188, 0.0749], ["O", 0.3147, 0.5766, 0.0559], ["La", 0.9714, 0.242, 0.0045], ["O", 0.5165, 0.0212, 0.3], ["La", 0.7056, 0.1047, 0.3129], ["O", 0.0438, 0.8728, 0.2237], ["O", 0.5247, 0.6929, 0.4233], ["O", 0.321, 0.1363, 0.1483], ["O", 0.147, 0.0792, 0.3475], ["La", 0.4429, 0.5805, 0.8831], ["La", 0.013, 0.2554, 0.326], ["La", 0.5858, 0.3859, 0.3798], ["La", 0.1608, 0.0091, 0.1347], ["O", 0.3763, 0.0262, 0.5012], ["La", 0.2147, 0.4455, 0.4698], ["O", 0.5145, 0.144, 0.9894], ["O", 0.7216, 0.9437, 0.5102], ["O", 0.0668, 0.6271, 0.1097], ["O", 0.9008, 0.7071, 0.3918], ["La", 0.1782, 0.9939, 0.5377], ["O", 0.6407, 0.2121, 0.4725], ["La", 0.0402, 0.9766, 0.8237], ["O", 0.4461, 0.7698, 0.9571]]}, "structure_after_r2scan": {"lattice_angstrom": [[11.428, 0.042, -0.016], [0.042, 11.882, 0.152], [-0.016, 0.152, 11.971]], "sites_fractional": [["O", 0.9743, 0.1023, 0.173], ["La", 0.9875, 0.6774, 0.94], ["Sc", 0.9262, 0.7698, 0.5549], ["O", 0.889, 0.1167, 0.4191], ["La", 0.5584, 0.0515, 0.5821], ["La", 0.399, 0.8932, 0.8127], ["O", 0.1864, 0.6458, 0.8494], ["O", 0.1948, 0.3274, 0.6943], ["O", 0.98, 0.3809, 0.8438], ["O", 0.9764, 0.3634, 0.1577], ["La", 0.9945, 0.2726, 0.6705], ["O", 0.3422, 0.531, 0.6171], ["La", 0.8894, 0.5203, 0.4938], ["O", 0.0628, 0.8587, 0.9849], ["La", 0.1014, 0.7146, 0.3244], ["La", 0.6666, 0.7154, 0.0229], ["La", 0.5505, 0.6162, 0.6001], ["O", 0.7691, 0.6899, 0.5915], ["La", 0.3379, 0.1749, 0.3355], ["O", 0.5837, 0.4225, 0.5882], ["La", 0.7223, 0.8059, 0.7443], ["La", 0.1778, 0.4573, 0.1621], ["O", 0.0349, 0.0816, 0.6461], ["O", 0.3028, 0.8442, 0.2002], ["O", 0.8966, 0.8826, 0.684], ["O", 0.0403, 0.642, 0.5842], ["O", 0.0234, 0.3552, 0.4978], ["O", 0.827, 0.7919, 0.9085], ["Sc", 0.6924, 0.2798, 0.6252], ["O", 0.3839, 0.3859, 0.8619], ["La", 0.2299, 0.6985, 0.6527], ["O", 0.8408, 0.5568, 0.9917], ["O", 0.5587, 0.7682, 0.1962], ["O", 0.5848, 0.9586, 0.7564], ["O", 0.7945, 0.1444, 0.671], ["O", 0.3195, 0.9684, 0.9756], ["O", 0.7383, 0.5209, 0.3516], ["O", 0.5602, 0.2075, 0.7145], ["La", 0.4864, 0.9647, 0.1044], ["La", 0.8758, 0.535, 0.1921], ["La", 0.3137, 0.1942, 0.9613], ["La", 0.4491, 0.5956, 0.2096], ["O", 0.1963, 0.3211, 0.3105], ["O", 0.1764, 0.3369, 0.0076], ["O", 0.3785, 0.3155, 0.4694], ["La", 0.4042, 0.8519, 0.372], ["O", 0.6397, 0.6154, 0.8078], ["La", 0.6812, 0.1064, 0.8762], ["La", 0.7182, 0.7668, 0.3365], ["O", 0.1217, 0.1164, 0.9428], ["O", 0.464, 0.3981, 0.2303], ["O", 0.5728, 0.5326, 0.0447], ["O", 0.9908, 0.9122, 0.4779], ["O", 0.2711, 0.5781, 0.3132], ["O", 0.8774, 0.0658, 0.9286], ["La", 0.247, 0.7574, 0.0343], ["La", 0.5833, 0.3277, 0.0807], ["O", 0.431, 0.7312, 0.7132], ["O", 0.8043, 0.9427, 0.2692], ["O", 0.2331, 0.8013, 0.4704], ["La", 0.779, 0.456, 0.8426], ["O", 0.0269, 0.5195, 0.3326], ["O", 0.6654, 0.9421, 0.0189], ["O", 0.7394, 0.2948, 0.9439], ["Sc", 0.9694, 0.9876, 0.3257], ["La", 0.4042, 0.3384, 0.664], ["La", 0.1763, 0.4422, 0.8448], ["O", 0.8064, 0.7256, 0.159], ["Sc", 0.8716, 0.0269, 0.5717], ["O", 0.2125, 0.8943, 0.7195], ["O", 0.8219, 0.3931, 0.6513], ["O", 0.6834, 0.2767, 0.2392], ["La", 0.8666, 0.9224, 0.079], ["O", 0.3215, 0.5755, 0.0597], ["La", 0.9682, 0.2406, 0.0056], ["O", 0.5095, 0.0223, 0.2948], ["La", 0.7012, 0.0989, 0.3257], ["O", 0.042, 0.8751, 0.2253], ["O", 0.5293, 0.7072, 0.4302], ["O", 0.3168, 0.1366, 0.1466], ["O", 0.1462, 0.0769, 0.3478], ["La", 0.4468, 0.5777, 0.8892], ["La", 0.0079, 0.2546, 0.3232], ["La", 0.5863, 0.3823, 0.3829], ["La", 0.1614, 0.009, 0.1307], ["O", 0.3754, 0.0209, 0.4986], ["La", 0.2137, 0.4452, 0.4591], ["O", 0.5215, 0.1546, 0.9996], ["O", 0.7136, 0.9582, 0.511], ["O", 0.0721, 0.6299, 0.1122], ["O", 0.9044, 0.7097, 0.3981], ["La", 0.1761, 0.9861, 0.5372], ["O", 0.639, 0.2136, 0.4793], ["La", 0.0382, 0.9802, 0.8244], ["O", 0.4492, 0.7643, 0.9586]]}, "run_times": ["r²SCAN and HSE06 on the channel's crystal in our DFT code (8 atoms): 49 s on 16 vCPUs (AMD EPYC).", "melt, quench and vibrations of the glass with PET-MAD, 6 runs (95 atoms): 1,626 to 1,825 s each on 4 vCPUs (AMD EPYC).", "r²SCAN relaxation of the glass in our DFT code, 6 runs (95 atoms): 167 to 710 s each on 16 vCPUs (AMD EPYC, Intel Xeon).", "levels of the glass in our DFT code, once with HSE06 and twice with dielectric-dependent PBE0, 6 runs (95 atoms): 281 to 521 s each on 16 vCPUs (AMD EPYC).", "melt and quench of the insulator on the channel with PET-MAD, 10 runs (210 atoms): 858 to 1,467 s each on 16 vCPUs (AMD EPYC).", "r²SCAN relaxation of the stack in our DFT code, 10 runs (210 atoms): 253 to 633 s each on 16 vCPUs (AMD EPYC, Intel Xeon)."]}